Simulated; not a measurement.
{"subject": "A step of wet etching: the Si–H bond of Si(GeH₃)₃–H, attacked in water by water, helped by H₃PO₄, with 3 further water molecules", "context": "The cluster is a free molecule that stands for one site of SiGe, with no lattice to hold it. The etchant is met in hot phosphoric acid. Clusters and etchants are crossed systematically, so this needn't be a workable etch, and one step's rate isn't a film's etch rate.", "cluster_smiles": "[GeH3][Si:1]([GeH3])([GeH3])[H:2]", "etchant_smiles": "[OH2:3].OP(O)(O)=O", "numbered_atoms": "1 is the centre, 2 leaves it, and 3 or an atom like it attacks. Protons on N, O, S and halogens are free to move, so the names are of the starting forms.", "total_charge": 0, "method": {"search": "A learned potential (OrbMol-v2), with a correction for the solvent that we fitted to DFT, searched at random for the complexes, intermediates and saddles, with protons passing directly or by way of the other molecules. It kept only paths on which the named etchant breaks the named bond, though a water may bind the centre too, and which leave the cluster's other bonds whole. So an attack by another of the molecules, on another bond or on a capping group may be faster. Most of that search ran on a quicker network that we taught to copy the potential, which then refined the lowest. All structures are closed shells, so no path by way of radicals, or of the solid's own electrons and holes, was searched.", "structures_and_vibrations": "B3LYP-D4 in PySCF, in a C-PCM continuum of water with SMD's radii (but at least 2 Å for metals), then converged the lowest candidates, followed each saddle downhill to both its ends by relaxations in short steps, and gave the vibrations, by differences of its forces. Its basis is def2-SVP on H to F, and def2-TZVP on heavier atoms without the main groups' f functions, with diffuse functions on N, chalcogens and halogens. Every structure, vibration and energy here is from DFT or beyond. ", "energies": "Final energies are single points by PySCF, in the def2-TZVPD basis with density fitting, in SMD's continuum of water at 25 °C, with SMD18's radii for Br and I and at least 2 Å for each metal. Elements past Kr have def2's scalar-relativistic core potentials, and there is no other relativity, no spin–orbit coupling and no counterpoise correction. The second continuum is C-PCM, with 1.2 times the van der Waals radii (1.32 Å for H, and at least 2.4 Å for metals) and no surface tensions. The values in a vacuum are on the same structures. There most ions with two or more negative charges don't bind their last electrons, which only the basis holds in. CCSD(T) is a composite estimate of its basis limit in a vacuum, with ωB97M-V's solvation energy added: Hartree–Fock in quadruple zeta, MP2's correlation extrapolated from triple and quadruple zeta (both by PySCF), and Psi4's DLPNO-CCSD(T) less its local MP2 in triple zeta, with its normal cut-offs, but for a tight one on pairs and looser ones on triples. The bases are jun-cc-pV(n+d)Z for H, B to F and Al to Cl, cc-pwCVnZ for the d block, and aug-cc-pwCVnZ less its highest diffuse shell for the heavier p block, with core potentials from Cu on. The d block's outer cores and the heavier p block's d shells are correlated, and other cores are frozen. On 14 small reactions of ours, the local approximation was 0.014 eV (0.6% of their mean size) from canonical CCSD(T) on average, and at most 0.04 eV (3%), and bound every complex a little too weakly.", "charges_and_bond_orders": "Charges, Wiberg's bond orders (both in intrinsic atomic orbitals) and frontier levels are ωB97M-V's in SMD. Atoms are numbered by their lines in that point's own structure, and angles are in degrees.", "free_energies": "A free energy adds to each method's energy the zero-point and thermal terms of a rigid rotor and harmonic oscillator, with Grimme's free-rotor entropy for soft modes, at 1 mol/L. Each state is the lowest arrangement that was found for it, with no symmetry number or entropy of conformers, so values are for one bond. Changes of conformer and of hydrogen bonds, the moves of protons away from an intermediate's centre or within the reactants' and products' complexes, and a metal's uptake of water are all taken to be fast.", "barriers_and_rates": "The barrier is the largest rise in free energy along the path, from the separate reactants, their complex, or any intermediate that is reached before that rise's top. B3LYP-D4, with estimated thermal terms, judges which minima off the path are so reached. But where such a minimum seemed deep enough to raise the barrier, and its way in lay within about 30 kJ/mol of that top, ωB97M-V at 25 °C settles it for all methods. Every method's barrier is along the path that is lowest by ωB97M-V, which needn't be its own lowest. Rates are Eyring's, with no tunnelling or recrossing. The continuum is that of pure water at 25 °C at every temperature, which is a rough stand-in for a hot or concentrated bath, and its own entropy is counted in the energy. Bringing molecules together costs a gas's entropy here, so a barrier from the separate reactants probably grows too fast with temperature, by roughly 15 kJ/mol in 100 K, and these rates give no reliable activation energy."}, "known_errors": "These calculations missed their check against measurements, in every method. On 31 measured rates of molecules in water, ωB97M-V's barriers are 13 kJ/mol (17%) off on average, which is over a hundredfold in rate. It orders 49 of 53 clearly different pairs of molecules' rates rightly, but its differences are about as far off as the measured ones are large. Against 19 etch rates of Si, Ge and their compounds, each taken as one site's barrier, it's 27 kJ/mol (30%) off, and orders only 16 of 21 clear pairs rightly, so it doesn't predict selectivities. Its 22 activation energies are 30 kJ/mol (51%) too low on average. No molecule tested an oxidation, fluoride's attack on Si, or any bond of Si or Ge but Si–O, and nothing tested HfO₂, ZrO₂, a low-k film or any III–V compound but AlN. For Si–Si and Si–H bonds, ωB97M-V's barriers are 4 kJ/mol (5%) off on average against five etch rates of silicon, in baths with no oxidant. Water's own path also runs in such a bath, so a barrier above water's doesn't mean that this etchant slows the step. In our own tests, three new searches in place of the one, with an earlier and less thorough way of following them up, moved 102 barriers by 4 kJ/mol (6%) on average, 13 of them by over 10, and by at most 26. Converging and vibrating the structures again in a triple-zeta basis on every atom moved 21 smaller cases' barriers by 1.2 kJ/mol (1.4%) on average, and by at most 4. The forces leave out the grid's response. Adding it, on a finer grid, moved 34 structures' free energies by 0.3 kJ/mol on average (0.4% of a typical barrier), and by at most 3.", "separate_reactants": {"about": "The zero of every level is the cluster alone at 1 mol/L, and the etchant together with its waters at 1 mol/L, each in the continuum.", "cluster": {"centre": "Si2", "centre's_charge": 0.14, "centre's_neighbours": [{"atoms": "Si2–H8", "group": "H, which leaves", "length_ang": 1.49, "bond_order": 0.96, "charge": -0.1}, {"atoms": "Si2–Ge1", "group": "GeH₃", "length_ang": 2.39, "bond_order": 0.99, "charge": 0.24, "angle_from_the_leaving_atom": 109}, {"atoms": "Si2–Ge3", "group": "GeH₃", "length_ang": 2.391, "bond_order": 0.99, "charge": 0.24, "angle_from_the_leaving_atom": 109}, {"atoms": "Si2–Ge4", "group": "GeH₃", "length_ang": 2.39, "bond_order": 0.99, "charge": 0.24, "angle_from_the_leaving_atom": 109}], "highest_filled_eV": -9.488, "lowest_empty_eV": 1.269}, "etchant_with_its_waters": {"molecules": "H₃PO₄ + 4 H₂O", "highest_filled_eV": -11.133}}, "mechanism": "direct: no adduct of the new group was found to lie on the path", "lowest_path_found": [{"point": "the reactants' complex", "molecules": "H₃PO₄ + Ge₃SiH₁₀ + 4 H₂O", "free_energy_at_25_C_kJ_per_mol": {"ωB97M-V": 30.4, "PBE0-D3(BJ)": 28.8, "r²SCAN-D4": 31.4, "LC-ωPBE-D3(BJ)": 27.9, "ωB97M-V in C-PCM": 37.8}, "energy_without_thermal_terms_by_ωB97M-V_kJ_per_mol": -29.7, "centre": "Si2", "centre's_charge": 0.14, "centre's_neighbours": [{"atoms": "Si2–H5", "group": "H, which leaves", "length_ang": 1.492, "bond_order": 0.95, "charge": -0.11}, {"atoms": "Si2–Ge1", "group": "GeH₃", "length_ang": 2.393, "bond_order": 0.99, "charge": 0.25, "angle_from_the_leaving_atom": 107}, {"atoms": "Si2–Ge3", "group": "GeH₃", "length_ang": 2.394, "bond_order": 0.99, "charge": 0.26, "angle_from_the_leaving_atom": 107}, {"atoms": "Si2–Ge4", "group": "GeH₃", "length_ang": 2.394, "bond_order": 0.99, "charge": 0.25, "angle_from_the_leaving_atom": 107}]}, {"point": "saddle 1", "what": "Between the two ends of its descents, Si2–O14 forms, Si2–H5 breaks, H24 moves from O6 to H5, H26 moves from O14 to O7, H30 moves from O11 to O12 and H34 moves from O12 to O6.", "unstable_mode_per_cm": "839i", "that_mode_mostly_changes": ["O6–H24", "H5–H24"], "free_energy_at_25_C_kJ_per_mol": {"ωB97M-V": 147.6, "PBE0-D3(BJ)": 140.0, "r²SCAN-D4": 132.2, "LC-ωPBE-D3(BJ)": 142.7, "ωB97M-V in C-PCM": 159.5}, "energy_without_thermal_terms_by_ωB97M-V_kJ_per_mol": 93.5, "centre": "Si2", "centre's_charge": 0.35, "centre's_neighbours": [{"atoms": "Si2–H5", "group": "H, which leaves", "length_ang": 1.749, "bond_order": 0.4, "charge": -0.22}, {"atoms": "Si2–Ge1", "group": "GeH₃", "length_ang": 2.392, "bond_order": 0.97, "charge": 0.27, "angle_from_the_leaving_atom": 88}, {"atoms": "Si2–Ge3", "group": "GeH₃", "length_ang": 2.396, "bond_order": 0.97, "charge": 0.24, "angle_from_the_leaving_atom": 89}, {"atoms": "Si2–Ge4", "group": "GeH₃", "length_ang": 2.392, "bond_order": 0.97, "charge": 0.26, "angle_from_the_leaving_atom": 85}, {"atoms": "Si2–O14", "group": "OH₂", "length_ang": 2.025, "bond_order": 0.33, "charge": -0.72, "hydrogen_bonds_accepted": 0, "angle_from_the_leaving_atom": 177}], "other_changing_bonds": [{"atoms": "H5–H24", "length_ang": 0.999, "bond_order": 0.39}, {"atoms": "O6–H24", "length_ang": 1.257, "bond_order": 0.4}, {"atoms": "O7–H26", "length_ang": 1.505, "bond_order": 0.2}, {"atoms": "O14–H26", "length_ang": 1.033, "bond_order": 0.64}]}, {"point": "the products' complex", "molecules": "Ge₃SiH₁₀O + H₃PO₄ + H₂ + 3 H₂O", "free_energy_at_25_C_kJ_per_mol": {"ωB97M-V": -6.2, "PBE0-D3(BJ)": -4.6, "r²SCAN-D4": -10.6, "LC-ωPBE-D3(BJ)": -7.2, "ωB97M-V in C-PCM": -4.0}, "energy_without_thermal_terms_by_ωB97M-V_kJ_per_mol": -45.4, "centre": "Si2", "centre's_charge": 0.61, "centre's_neighbours": [{"atoms": "Si2–H5", "group": "H₂, which leaves", "length_ang": 6.217, "bond_order": 0, "charge": 0.01}, {"atoms": "Si2–Ge1", "group": "GeH₃", "length_ang": 2.397, "bond_order": 0.96, "charge": 0.21}, {"atoms": "Si2–Ge3", "group": "GeH₃", "length_ang": 2.394, "bond_order": 0.96, "charge": 0.22}, {"atoms": "Si2–Ge4", "group": "GeH₃", "length_ang": 2.398, "bond_order": 0.95, "charge": 0.2}, {"atoms": "Si2–O14", "group": "OH", "length_ang": 1.684, "bond_order": 0.72, "charge": -0.86, "hydrogen_bonds_accepted": 1}], "imaginary_modes_counted_as_real_per_cm": ["63i"]}], "barrier": {"at_25_C_kJ_per_mol": {"ωB97M-V": 147.6, "PBE0-D3(BJ)": 140.0, "r²SCAN-D4": 132.2, "LC-ωPBE-D3(BJ)": 142.7, "ωB97M-V in C-PCM": 159.5}, "range_over_the_methods_kJ_per_mol": 27.3, "that_range_as_percent_of_ωB97M-V's_barrier": 18, "by_ωB97M-V_it_runs": "from the separate reactants to saddle 1", "its_parts_by_ωB97M-V_kJ_per_mol": {"energy_in_a_vacuum": 95.4, "the_continuum": -2.0, "zero_point_energy": -5.2, "thermal_enthalpy": -0.6, "minus_T_times_entropy": 59.9}, "the_same_rise_by_the_structures'_B3LYP-D4_kJ_per_mol": 147.8}, "rates": [{"celsius": 25, "barrier_by_ωB97M-V_kJ_per_mol": 147.6, "log10_of_the_rate_per_second_with_1_mol_per_L_of_etchant": {"ωB97M-V": -13.1, "PBE0-D3(BJ)": -11.7, "r²SCAN-D4": -10.4, "LC-ωPBE-D3(BJ)": -12.2, "ωB97M-V in C-PCM": -15.2}, "log10_of_the_dilute_rate_constant_from_the_separate_reactants_by_ωB97M-V_L_per_mol_s": -13.1}, {"celsius": 80, "barrier_by_ωB97M-V_kJ_per_mol": 159.1, "log10_of_the_rate_per_second_with_1_mol_per_L_of_etchant": {"ωB97M-V": -10.7, "PBE0-D3(BJ)": -9.5, "r²SCAN-D4": -8.4, "LC-ωPBE-D3(BJ)": -9.9, "ωB97M-V in C-PCM": -12.4}}, {"celsius": 160, "barrier_by_ωB97M-V_kJ_per_mol": 175.8, "log10_of_the_rate_per_second_with_1_mol_per_L_of_etchant": {"ωB97M-V": -8.2, "PBE0-D3(BJ)": -7.3, "r²SCAN-D4": -6.4, "LC-ωPBE-D3(BJ)": -7.7, "ωB97M-V in C-PCM": -9.7}}], "net_reaction": {"about": "That bond's reaction with the neutral reagent, between separate molecules in the continuum with no explicit water, each at 1 mol/L but for water, which is pure. Against eight measured equilibria, ωB97M-V's net reactions are 28 kJ/mol (109%) too favourable for the four in which HF replaces a borate's OH, and 6 (47%) off on average for the rest.", "smiles": "O + [GeH3][SiH]([GeH3])[GeH3] >> O[Si]([GeH3])([GeH3])[GeH3] + [H][H]", "free_energy_at_25_C_kJ_per_mol": {"ωB97M-V": -39.4, "PBE0-D3(BJ)": -31.9, "r²SCAN-D4": -43.9, "LC-ωPBE-D3(BJ)": -35.0, "CCSD(T)": -37.6, "ωB97M-V in C-PCM": -46.9}, "energy_without_thermal_terms_by_ωB97M-V_kJ_per_mol": -25.1}, "other_saddles_or_held_points": {"about": "These are the structures' own B3LYP-D4 energies, with no thermal terms, above the reactants' complex. None is on the paths above.", "list": [{"between": ["the reactants' complex", "an adduct"], "is_a_saddle": true, "energy_kJ_per_mol": 115.6, "changing_bonds_ang": ["Si–O 1.92", "O–H 1.40", "O–H 1.18", "O–H 1.24", "O–H 1.03", "O–H 1.07", "O–H 1.55"]}, {"between": ["the products' complex", "an adduct"], "is_a_saddle": true, "energy_kJ_per_mol": 129.7, "changing_bonds_ang": ["Si–H 1.73", "H–H 1.07", "O–H 1.15"]}]}, "starts_in_the_search": 9414, "series": ["Si–H, with H or GeH₃ on the centre, in which what changes is the number of GeH₃ groups on the centre", "Si–H, with OH or GeH₃ on the centre, in which what changes is the number of GeH₃ groups on the centre", "Si–H, with F or GeH₃ on the centre, in which what changes is the number of GeH₃ groups on the centre", "Si–H, with SiH₃ or GeH₃ on the centre, in which what changes is the number of GeH₃ groups on the centre", "M–H with three M′H₃ groups, in which what changes is the elements M and M′", "Si(GeH₃)₃–H with each etchant"], "structures_ang": {"the separate cluster": ["Ge -1.909 -0.690 0.993", "Si -0.333 0.466 -0.381", "Ge 1.278 1.575 0.994", "Ge 0.770 -1.084 -1.828", "H -2.629 0.277 1.957", "H -1.181 -1.755 1.840", "H -2.979 -1.405 0.141", "H -1.051 1.481 -1.202", "H 0.602 2.580 1.951", "H 2.040 0.540 1.848", "H 2.310 2.343 0.141", "H 1.814 -0.373 -2.716", "H 1.503 -2.151 -0.988", "H -0.236 -1.806 -2.750"], "the reactants' complex": ["Ge -2.446 0.005 1.880", "Si -0.748 1.495 2.671", "Ge -0.343 3.308 1.162", "Ge 1.236 0.254 3.176", "H -1.245 2.083 3.949", "O -1.759 0.395 -1.812", "O 2.039 0.377 -2.350", "P 1.827 0.197 -0.813", "O 2.243 -1.263 -0.423", "O 2.988 1.132 -0.272", "O 0.479 0.565 -0.307", "O 0.303 -2.900 -0.126", "O 1.044 -1.469 -3.817", "O -1.116 -2.163 -2.321", "H -3.284 -0.540 3.059", "H -1.833 -1.201 1.144", "H -3.413 0.711 0.904", "H -0.786 4.638 1.820", "H -1.142 3.158 -0.147", "H 1.153 3.444 0.815", "H 1.183 -1.160 2.565", "H 2.496 0.960 2.622", "H 1.432 0.107 4.702", "H -2.520 0.546 -1.230", "H -0.965 0.527 -1.236", "H 1.631 -0.351 -2.952", "H 1.463 -1.919 -0.274", "H 2.951 1.288 0.690", "H -0.291 -2.694 -0.894", "H -0.210 -2.659 0.663", "H 0.222 -1.781 -3.356", "H 0.746 -1.128 -4.675", "H -1.493 -1.258 -2.144", "H -1.841 -2.701 -2.672"], "saddle 1": ["Ge -1.001 0.509 -2.362", "Si 0.505 1.558 -0.828", "Ge 1.469 0.778 1.221", "Ge 1.464 3.608 -1.603", "H 1.816 0.793 -1.697", "O 2.212 -1.424 -1.578", "O -2.472 0.876 1.434", "P -2.349 -0.623 1.469", "O -3.838 -1.126 1.841", "O -1.455 -1.018 2.725", "O -1.864 -1.331 0.238", "O 0.321 -2.683 -0.299", "O 0.050 -3.176 2.430", "O -1.042 2.486 0.092", "H -0.703 -0.987 -2.556", "H -2.483 0.702 -1.993", "H -0.760 1.202 -3.726", "H 0.801 1.451 2.437", "H 1.404 -0.745 1.401", "H 2.960 1.184 1.202", "H 1.340 3.713 -3.138", "H 0.769 4.837 -0.977", "H 2.963 3.663 -1.241", "H 1.965 -0.192 -1.627", "H 3.012 -1.511 -1.031", "H -1.631 1.840 0.641", "H -3.926 -2.094 1.865", "H 0.302 -3.114 1.479", "H 0.029 -3.437 -0.834", "H -0.504 -2.133 -0.137", "H 0.881 -3.078 2.920", "H -0.898 -1.850 2.619", "H -0.802 3.219 0.684", "H 1.464 -1.898 -1.072"], "the products' complex": ["Ge -0.418 -1.066 3.296", "Si 0.796 -1.265 1.239", "Ge 2.966 -2.193 1.644", "Ge -0.411 -2.679 -0.275", "H 0.119 -1.881 -4.910", "O -0.011 4.205 -0.243", "O -0.767 2.683 -2.353", "P -0.522 1.225 -2.493", "O -1.627 0.315 -1.868", "O 0.874 0.744 -1.959", "O -0.498 0.851 -4.029", "O -0.413 2.253 1.534", "O -2.482 0.831 0.477", "O 1.010 0.262 0.563", "H 0.171 0.051 4.183", "H -0.338 -2.396 4.075", "H -1.909 -0.748 3.050", "H 2.837 -3.609 2.243", "H 3.767 -1.320 2.634", "H 3.778 -2.297 0.335", "H -1.918 -2.353 -0.300", "H 0.137 -2.567 -1.713", "H -0.253 -4.147 0.183", "H -0.237 3.051 0.960", "H -0.242 3.675 -1.047", "H 0.924 4.436 -0.350", "H -1.953 0.529 -0.912", "H -0.305 -0.084 -4.233", "H 0.143 -1.997 -4.156", "H -0.325 2.536 2.456", "H -2.561 0.013 0.993", "H -1.795 1.366 0.947", "H 0.523 1.028 0.988", "H 0.938 0.546 -0.961"]}, "run_times": ["search by a learned potential (OrbMol-v2) plus a model of solvation (34 atoms): 1,128 s on 32 vCPUs (AMD EPYC).", "convergence of saddles, with the descents to their ends, by B3LYP-D4 in C-PCM water, in PySCF, 3 runs (34 atoms): 1,680 to 3,614 s each on 16 vCPUs (AMD EPYC, Intel Xeon).", "relaxation of the lowest candidates by B3LYP-D4 in C-PCM water, in PySCF, 2 runs (34 atoms): 1,009 to 1,905 s each on 16 vCPUs (AMD EPYC, Intel Xeon).", "vibrations by B3LYP-D4 in C-PCM water, in PySCF, 3 runs (34 atoms): 1,588 to 4,158 s each on 32 vCPUs (AMD EPYC).", "def2-TZVPD single points in PySCF, in four functionals in SMD water, and in ωB97M-V also in C-PCM and a vacuum, 5 runs (34 atoms): 1,263 to 1,760 s each on 8 vCPUs (AMD EPYC).", "search by a learned potential (OrbMol-v2) plus a model of solvation, 3 runs (14 to 20 atoms): 23 to 636 s each on 16 vCPUs (AMD EPYC, Intel Xeon).", "relaxation of the lowest candidates by B3LYP-D4 in C-PCM water, in PySCF, 3 runs (2 to 14 atoms): 12 to 132 s each on 4 vCPUs (AMD EPYC).", "vibrations by B3LYP-D4 in C-PCM water, in PySCF, 3 runs (14 to 20 atoms): 179 to 343 s each on 16 vCPUs (AMD EPYC, Intel Xeon).", "relaxation of the lowest candidates by B3LYP-D4 in C-PCM water, in PySCF, 2 runs (15 to 20 atoms): 36 to 182 s each on 8 vCPUs (AMD EPYC).", "search by a learned potential (OrbMol-v2) plus a model of solvation, 2 runs (2 to 3 atoms): 10 to 13 s each on 4 vCPUs (AMD EPYC).", "vibrations by B3LYP-D4 in C-PCM water, in PySCF, 2 runs (2 to 3 atoms): 4 to 7 s each on 4 vCPUs (AMD EPYC).", "def2-TZVPD single points in PySCF, in four functionals in SMD water, and in ωB97M-V also in C-PCM and a vacuum, 5 runs (2 to 20 atoms): 5 to 464 s each on 4 vCPUs (AMD EPYC, Intel Xeon)."]}